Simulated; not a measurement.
{"subject": "3C-SiC with Ga on 1.56% of the Si sites (7.6×10²⁰ cm⁻³)", "series": ["Dopants on 1.56% of the Si sites of 3C-SiC (7.6×10²⁰ cm⁻³)", "Ga on Si in 3C-SiC"], "host": {"name": "3C-SiC", "space_group": "F-43m", "conventional_vectors_ang": {"a": [4.357, 0.0, 0.0], "b": [0.0, 0.0, 4.357], "c": [0.0, -4.357, 0.0]}, "about": "Its lattice was relaxed beforehand in our DFT code, with r²SCAN.", "conduction_edge_at": "X", "valence_edge_at": "Γ"}, "cell": {"about": "One neutral dopant in a periodic cell with the undoped lattice, so the dopants form an ordered array, all of them substitutional, with no pairs, clusters or compensating defects. It doesn't show whether so much can be dissolved, or how much of it would be active in a real sample. In particular, one neutral dopant can't form a negative DX centre by taking another's electron.", "formula": "Si63C64Ga", "nearest_dopants_apart_ang": 12.3, "vectors_ang": [[0.0, 8.713, 8.713], [8.713, 0.0, 8.713], [8.713, 8.713, 0.0]]}, "structure": {"method": "r²SCAN in VASP 6.6.1 (our patched build), on a k-mesh of 3×3×3, through Γ, with our own optimiser. PBEsol first relaxed 6 starts with no symmetry in a cell of 64 atoms: the dopant on its site, with its neighbours moved out or in, with a bond broken in either of two ways, and shaken. r²SCAN then relaxed the lowest few there, each with the symmetry that it nearly had, and the best once more with no symmetry and a bond stretched. The lowest, and up to three others that might be lower at this concentration, were then relaxed in this cell. A form with less symmetry is taken only if it's lower by about 0.03 eV. In r²SCAN, a dopant whose valence differs from the replaced atom's began with a moment, and unless one is given lost it, or was lower without it. A hybrid's own relaxation, which wasn't run, might trap a carrier that this leaves free.", "site": "Si site, beside 4 C", "point_group": "-43m", "keeps_the_site's_symmetry": true, "dopant's_move_ang": 0.0, "bonds_ang": ["C 1.997", "C 1.997", "C 1.997", "C 1.997"], "the_replaced_atom's_bonds_ang": ["C 1.887", "C 1.887", "C 1.887", "C 1.887"], "atoms_near_the_dopant_ang": ["Ga 0.000 0.000 0.000", "C 1.153 -1.153 -1.153", "C 1.153 1.153 1.153", "C -1.153 -1.153 1.153", "C -1.153 1.153 -1.153", "Si 2.182 2.182 0.009", "Si -2.182 -2.182 0.009", "Si 2.182 0.009 2.182", "Si -0.009 -2.182 2.182", "Si -2.182 0.009 -2.182", "Si -0.009 2.182 -2.182", "Si 0.009 2.182 2.182", "Si -2.182 -0.009 2.182", "Si -2.182 2.182 -0.009", "Si 0.009 -2.182 -2.182", "Si 2.182 -0.009 -2.182", "Si 2.182 -2.182 -0.009", "C 3.267 1.089 -1.089", "C -1.089 -3.267 -1.089", "C 3.267 -1.089 1.089", "C 1.089 -3.267 1.089", "C -1.089 -1.089 -3.267", "C 1.089 1.089 -3.267", "C 1.089 -1.089 3.267", "C 1.089 3.267 -1.089", "C -3.267 -1.089 -1.089", "C -1.089 1.089 3.267", "C -1.089 3.267 1.089", "C -3.267 1.089 1.089"]}, "lattice_strain": {"method": "r²SCAN in VASP 6.6.1 (our patched build): the doped cell's stress, less the undoped cell's and corrected for the plane waves' cutoff and the forces left on its atoms, over the host's stiffness. This is the strain that would free the cell, to first order, averaged over the dopant's orientations. It includes the free carriers' own effect. The bands below are at the undoped lattice, and the gap's further change is the undoped host's under this strain, in r²SCAN.", "known_error": "Against measured lattices, for 17 dopants in Si, Ge, diamond, GaAs, GaSb and two oxides, the median error in the strain over the dopants' density was 0.25 Å³, or 9%, with every sign right, which passed our check. In those oxides, Nb's in SrTiO₃ was 1% too large, and Sn's in In₂O₃ 37% too small. It has no layered host.", "mean_linear_strain_percent": 0.108, "linear_strain_over_the_dopants'_density_ang3": 1.42, "gap's_further_change_eV": 0.002}, "bands": {"method": "Each method is a self-consistent run in VASP 6.6.1 (our patched build) on the structure above, with a Gaussian smearing of 0.08 eV and no spin–orbit coupling. Our own script unfolds its orbitals by projecting them on the host's Bloch states. A doped cell's band edge is where most of the weight of the host's edge state has gone, so the dopant's own states may lie in the gap beyond it. Where the dopant splits degenerate states, an edge or valley is the mean of those that fold onto one k-point of the cell. Changes are from the same cell with no dopant, and an edge's own shift is against the mean potential at the cores of the host's atoms beyond the dopant's neighbours. A share on an atom is that of the weight within all the atoms' spheres. Carriers count as free where over half of their orbital (or 35%, if that gives a whole number of them) lies on the host's few states nearest the edge, or nearly all on its nearest dozen, and the edge itself holds some. Two filled orbitals that share one such state evenly count as one. The plane waves reach 430 eV, with the PAW files C_GW, Ga_d_GW and Si_GW. The undoped host's Fermi surface for that many carriers comes from fine k-meshes of its primitive cell, in the same method, at 0 K, and gives the rigid bands' values. The unfolded band's shift and slope at 4 pairs of k-points then give the values with the dopant, and those with the same carriers in a uniform background in its place. Those points lie away from the array's Bragg planes, on HSE06's surface for the nearest of 0.5, 1, 2 or 3 carriers in the cell. An ordered array also slows an orbital just by mixing in the host's states that it folds nearby, as a random alloy wouldn't. So the slope is divided by that which the same mixture of up to 14 of the nearest would have in the rigid bands. The Fermi level and the edges keep the array's repulsion between those states, except among nearly level ones, whose mean is taken. The optical mass is ne²/ε₀ωp², with ωp unscreened, so a measured plasma edge lies lower by about √ε∞. It has no enhancement by phonons. None of these functionals has the carriers' dynamical screening, which narrows a real doped crystal's gap, and only the hybrid has part of their exchange.", "known_error": "The masses missed our check against measured plasma energies: for 10 pairs of host and dopant, HSE06's median error was 32%, and the meta-GGAs' 19 to 34%. In HSE06, Mo in In₂O₃ got no mass, and counts as a miss. P in Ge was within 1%, Sn in In₂O₃ about 10% too light, C in GaAs 45% too heavy, and Nb in SrTiO₃ 65% too light. Two labs' masses for Al in ZnO themselves differ by a factor of 1.8. The rise of the absorption edge, or of the Fermi level over the valence edge, missed our check: for 10 donors in oxides and GaN, HSE06's was always above the measured one, by a median of 0.24 eV, or 82%, and the meta-GGAs' by 0.23 to 0.29 eV. It had the right order in 39 of the 41 pairs of one lab's samples that differ by over 0.05 eV. The gap's narrowing by carriers missed our check: for Si in β-Ga₂O₃ and Zn in GaAs, HSE06 gave only about 12% of that inferred from measurements, and the meta-GGAs about 5%. Which of a dopant's carriers are bound, and its own levels, weren't checked against measurements, and one dopant in a cell can't be a mixture of charge states. Mo on 6.25% of In₂O₃'s In sites has no free electrons here in HSE06, though measured Mo-doped films have 2 to 5×10²⁰ cm⁻³. In our tests on F in ZnO and Al in Si, a cutoff of 620 eV with finer grids moved the meta-GGAs' change of gap, Fermi level and mass by at most 1%. For Al in 54 atoms of Si, a finer k-mesh moved HSE06's by 3%, 1% and under 1%. The array's shape matters. For 147 dopants in two shapes of cell, scaled to one concentration, r²SCAN's change of gap differed by a median of 0.012 eV (28% of it), and for one in ten by over 0.04 eV, or more than its own size. Between two shapes of cell, for 120 donors and acceptors in r²SCAN, the dopant's effect on the Fermi level differed by a median of 0.006 eV (2% of its depth), and for one in ten by over 0.04 eV (9%). Its effect on the mass differed by under 4% of the mass for nine in ten.", "HSE06, a screened hybrid": {"k_mesh": "2×2×2, through Γ", "spin": "It was run without spin.", "outcome": "The dopant mixes so strongly with the host's valence band that its holes are neither clearly free nor clearly bound, so they are given no number, Fermi level or mass.", "undoped_gap_eV": 2.223, "conduction_edge": {"shift_eV": 0.054, "weight_kept_percent": 99, "on_the_dopant_percent": 1.0}, "valence_edge": {"note": "It isn't well defined, since the dopant spreads its weight over levels that lie well apart.", "split_between": [{"shift_eV": -0.302, "weight_percent": 18}, {"shift_eV": 0.139, "weight_percent": 80}]}, "valence_band_at_the_level_that_one_hole_for_each_dopant_would_reach": {"slope_over_the_undoped_band's": 0.88, "at_each_pair_of_k_points": [0.89, 0.88, 0.88, 0.88], "with_only_the_seven_nearest_put_down_to_the_array": 0.89, "with_the_array's_own_slowing": 0.79, "weight_kept_percent": 74, "on_the_dopant_percent": 5.0, "mostly_in_its_shell": "p", "on_the_replaced_atom_when_undoped_percent": 0.4}}, "r²SCAN, a meta-GGA": {"k_mesh": "6×6×6, through Γ", "spin": "It was started with a moment, and lost it.", "outcome": "Each dopant gives 1 free hole to the host's valence band, or 7.6×10²⁰ cm⁻³.", "undoped_gap_eV": 1.72, "gap_change_eV": -0.052, "conduction_edge": {"shift_eV": 0.054, "weight_kept_percent": 99, "on_the_dopant_percent": 1.0}, "valence_edge": {"shift_eV": 0.106, "weight_kept_percent": 81, "on_the_dopant_percent": 4.4, "split_between": [{"shift_eV": -0.3, "weight_percent": 17}, {"shift_eV": 0.106, "weight_percent": 81}]}, "free_holes": {"with_the_dopant": {"fermi_level_below_the_valence_edge_eV": 0.091, "fermi_level_below_the_conduction_edge_eV": 1.76, "optical_mass_in_electron_masses": 0.767, "unscreened_plasma_energy_eV": 1.17}, "undoped_in_a_uniform_background": {"gap_change_eV": 0.019, "fermi_level_below_the_valence_edge_eV": 0.096, "optical_mass_in_electron_masses": 0.678, "unscreened_plasma_energy_eV": 1.24}, "undoped_with_rigid_bands": {"fermi_level_below_the_valence_edge_eV": 0.096, "optical_mass_in_electron_masses": 0.676, "unscreened_plasma_energy_eV": 1.24, "states_at_the_fermi_level_per_eV_cm3": 1.1e+22}, "rigid_bands'_change_with_spin_orbit_coupling": {"fermi_level's_depth_eV": 0.005, "optical_mass_percent": 1}}, "band_at_the_fermi_surface": {"slope_over_the_undoped_band's": 0.88, "at_each_pair_of_k_points": [0.89, 0.88, 0.88, 0.88], "with_only_the_seven_nearest_put_down_to_the_array": 0.89, "with_the_array's_own_slowing": 0.8, "weight_kept_percent": 76, "on_the_dopant_percent": 4.8, "mostly_in_its_shell": "p", "on_the_replaced_atom_when_undoped_percent": 0.4}}, "TASK, a meta-GGA made for band gaps": {"k_mesh": "6×6×6, through Γ", "spin": "It was started with a moment, and lost it.", "outcome": "Each dopant gives 1 free hole to the host's valence band, or 7.6×10²⁰ cm⁻³.", "undoped_gap_eV": 1.99, "gap_change_eV": -0.051, "conduction_edge": {"shift_eV": 0.057, "weight_kept_percent": 99, "on_the_dopant_percent": 1.0}, "valence_edge": {"shift_eV": 0.108, "weight_kept_percent": 83, "on_the_dopant_percent": 4.2, "split_between": [{"shift_eV": -0.325, "weight_percent": 16}, {"shift_eV": 0.108, "weight_percent": 83}]}, "free_holes": {"with_the_dopant": {"fermi_level_below_the_valence_edge_eV": 0.095, "fermi_level_below_the_conduction_edge_eV": 2.034, "optical_mass_in_electron_masses": 0.723, "unscreened_plasma_energy_eV": 1.2}, "undoped_in_a_uniform_background": {"gap_change_eV": 0.021, "fermi_level_below_the_valence_edge_eV": 0.1, "optical_mass_in_electron_masses": 0.644, "unscreened_plasma_energy_eV": 1.27}, "undoped_with_rigid_bands": {"fermi_level_below_the_valence_edge_eV": 0.1, "optical_mass_in_electron_masses": 0.642, "unscreened_plasma_energy_eV": 1.27, "states_at_the_fermi_level_per_eV_cm3": 1e+22}}, "band_at_the_fermi_surface": {"slope_over_the_undoped_band's": 0.89, "at_each_pair_of_k_points": [0.89, 0.89, 0.89, 0.88], "with_only_the_seven_nearest_put_down_to_the_array": 0.89, "with_the_array's_own_slowing": 0.81, "weight_kept_percent": 77, "on_the_dopant_percent": 4.5, "mostly_in_its_shell": "p", "on_the_replaced_atom_when_undoped_percent": 0.4}}, "LAK, a meta-GGA made for gaps and bonding": {"k_mesh": "6×6×6, through Γ", "spin": "It was started with a moment, and lost it.", "outcome": "Each dopant gives 1 free hole to the host's valence band, or 7.6×10²⁰ cm⁻³.", "undoped_gap_eV": 2.134, "gap_change_eV": -0.064, "conduction_edge": {"shift_eV": 0.052, "weight_kept_percent": 99, "on_the_dopant_percent": 0.9}, "valence_edge": {"shift_eV": 0.116, "weight_kept_percent": 79, "on_the_dopant_percent": 4.8, "split_between": [{"shift_eV": -0.289, "weight_percent": 20}, {"shift_eV": 0.118, "weight_percent": 79}]}, "free_holes": {"with_the_dopant": {"fermi_level_below_the_valence_edge_eV": 0.091, "fermi_level_below_the_conduction_edge_eV": 2.161, "optical_mass_in_electron_masses": 0.791, "unscreened_plasma_energy_eV": 1.15}, "undoped_in_a_uniform_background": {"gap_change_eV": 0.021, "fermi_level_below_the_valence_edge_eV": 0.099, "optical_mass_in_electron_masses": 0.681, "unscreened_plasma_energy_eV": 1.24}, "undoped_with_rigid_bands": {"fermi_level_below_the_valence_edge_eV": 0.099, "optical_mass_in_electron_masses": 0.679, "unscreened_plasma_energy_eV": 1.24, "states_at_the_fermi_level_per_eV_cm3": 1.1e+22}}, "band_at_the_fermi_surface": {"slope_over_the_undoped_band's": 0.86, "at_each_pair_of_k_points": [0.86, 0.86, 0.86, 0.86], "with_only_the_seven_nearest_put_down_to_the_array": 0.87, "with_the_array's_own_slowing": 0.77, "weight_kept_percent": 73, "on_the_dopant_percent": 5.3, "mostly_in_its_shell": "p", "on_the_replaced_atom_when_undoped_percent": 0.4}}, "agreement": "The methods that give one agree on the number of free carriers. At the undoped lattice the gap narrows in r²SCAN, TASK and LAK. Against the rigid bands', the optical mass rises in r²SCAN, TASK and LAK."}, "run_times": ["PBEsol relaxation of a doped cell in VASP, 6 runs (64 atoms): 160 to 237 s each on 8 vCPUs (AMD EPYC, Intel Xeon).", "r²SCAN relaxation of a doped cell in VASP, 2 runs (64 to 128 atoms): 606 to 1,568 s each on 16 vCPUs (AMD EPYC).", "r²SCAN relaxation of a doped cell in VASP, 2 runs (64 to 128 atoms): 891 to 1,460 s each on 32 vCPUs (AMD EPYC).", "r²SCAN bands of the doped cell in VASP, 2 runs (128 atoms): 1,791 to 3,938 s each on 32 vCPUs (AMD EPYC).", "r²SCAN stress of the doped cell in VASP (128 atoms): 4,876 s on 32 vCPUs (AMD EPYC).", "r²SCAN stress of the undoped cell in VASP (128 atoms): 2,043 s on 32 vCPUs (AMD EPYC).", "r²SCAN bands of the undoped cell in VASP (128 atoms): 2,183 s on 32 vCPUs (AMD EPYC).", "r²SCAN bands of the undoped cell with carriers in a uniform background in VASP (128 atoms): 1,923 s on 32 vCPUs (AMD EPYC).", "TASK bands of the doped cell in VASP (128 atoms): 5,344 s on 32 vCPUs (AMD EPYC).", "TASK bands of the undoped cell in VASP (128 atoms): 1,496 s on 32 vCPUs (Intel Xeon).", "TASK bands of the undoped cell with carriers in a uniform background in VASP (128 atoms): 1,910 s on 32 vCPUs (AMD EPYC).", "LAK bands of the doped cell in VASP (128 atoms): 4,598 s on 32 vCPUs (AMD EPYC).", "LAK bands of the undoped cell in VASP (128 atoms): 1,936 s on 32 vCPUs (AMD EPYC).", "LAK bands of the undoped cell with carriers in a uniform background in VASP (128 atoms): 1,618 s on 32 vCPUs (Intel Xeon).", "HSE06 bands of the doped cell in VASP (128 atoms): 17,889 s on 32 vCPUs (AMD EPYC).", "HSE06 bands of the undoped cell in VASP (128 atoms): 12,534 s on 32 vCPUs (Intel Xeon).", "HSE06 bands of the undoped cell with carriers in a uniform background in VASP (128 atoms): 12,240 s on 32 vCPUs (AMD EPYC)."]}